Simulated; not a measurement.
{"formula": "LaIr2Al2", "space_group": "P4/nmm", "property": "orbital make-up of the electronic states", "method": {"name": "r²SCAN, with Löwdin's projections of the states", "program": "our DFT code", "known_error": "In our tests on 61 crystals, our DFT code and VASP agreed within 0.05 eV on a centre and 1 point on a share nine times in ten, but another choice of orbitals often changes a share by 10 to 60% of itself, and typically moves a centre by 0.1 eV, or by 0.3 for an early metal's d and 0.7 for a metal's p."}, "notes": ["Our DFT code projects the states on free atoms' orbitals, made orthogonal by Löwdin's method, and our own script averages over energy, so counts and shares are approximate.", "A shell's centre is the mean energy of the middle 80% of its filled states, over all its element's atoms, and its marks are the means around their 10% and 90% points. Its count includes its share of the bonds, so a formally empty shell has one too.", "Energies are from the Fermi level, and states are counted down to −12 eV, or −17 for La 5d and Al 3p. A shell may have gaps between its marks, so its centre is a mean and needn't be a level. Weight in a distant band can pull a mark far out, and the centre too.", "Densities of states are of both spins, and are converged to about 5%, except beside narrow peaks and in dips. Those at the Fermi level are averaged over about 0.1 eV, so beside a steep edge they take in its tail.", "The rest of the states lies in shells that aren't named, such as most elements' outer s, or in no orbital, as between the atoms. Most metals' empty p shells aren't projected on, so their neighbours' counts and shares take in part of that weight.", "The d shell of La is wide enough to take in part of the neighbours' states, so its weight in the filled states and at the Fermi level can be too high.", "The f shell of La is empty in the free atom, so its count is mixed in from other states, and its weight in the filled states and at the Fermi level depends much on the projection.", "These states are calculated without spin–orbit coupling, which would split Ir 5d."], "values": {"filled_shells": {"La 5d": {"electrons_per_atom": 2.0, "centre_eV": -3.0, "lower_mark_eV": -6.4, "upper_mark_eV": -0.5}, "La 4f": {"electrons_per_atom": 0.2, "centre_eV": -2.18, "lower_mark_eV": -4.5, "upper_mark_eV": -0.4}, "Ir 5d": {"electrons_per_atom": 8.2, "centre_eV": -2.8, "lower_mark_eV": -4.6, "upper_mark_eV": -1.5}, "Al 3p": {"electrons_per_atom": 2.0, "centre_eV": -3.49, "lower_mark_eV": -7.1, "upper_mark_eV": -0.6}}, "states_at_the_fermi_level_per_eV_per_atom": 0.41, "mean_states_per_eV_per_atom_in_ranges_from_the_fermi_level": {"−1.5 to 0 eV": 0.45, "−0.3 to 0 eV": 0.43, "0 to 0.3 eV": 0.51, "0 to 1.5 eV": 0.56}, "shares_at_the_fermi_level_percent": {"Al 3p": 31, "Ir 5d": 28, "La 5d": 24, "La 4f": 3, "the rest": 14}, "states_at_the_fermi_level_per_eV_per_atom_of_its_element": {"La 5d": 0.49, "La 4f": 0.061, "Ir 5d": 0.29, "Al 3p": 0.32}}, "structure": {"origin_choice": 2, "cell": {"a": 4.296, "c": 10.234}, "sites": [["La", "2c", 0.25, 0.25, 0.2395], ["Ir", "2a", 0.75, 0.25, 0], ["Ir", "2c", 0.25, 0.25, 0.6321], ["Al", "2b", 0.75, 0.25, 0.5], ["Al", "2c", 0.25, 0.25, 0.8811]], "relaxed_in": "r²SCAN", "starting_structure": "a calculated one from the Open Quantum Materials Database"}, "ground_state": {"method": "r²SCAN", "program": "our DFT code", "energy_above_hull_meV_per_atom": 0, "magnetic_order": "none"}, "notes_on_the_results": {"notes": ["Within 1.5 eV of the Fermi level the density of states, per eV and atom and averaged over about 0.1 eV, is highest (0.74) at the lower end of that range. Within 1.5 eV of the Fermi level it is lowest (0.26) at −0.70 eV."]}, "run_times": {"this_property": ["Our DFT code, r²SCAN single point with density of states (10 atoms, 256 k-points, 1,575-point k-mesh for the density of states): 14 s on 16 vCPUs (AMD EPYC)."]}}